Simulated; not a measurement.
{"formula": "Cs8Au3HBr4", "space_group": "R-3m", "property": "Bader charges", "method": {"name": "r²SCAN+rVV10, with Bader's analysis of the density", "program": "our DFT code", "known_error": "In our tests on over 100 crystals, our DFT code's and VASP's mean charges of an element differed by 0.01 e in the median, and by about 0.3 e at most, in perchlorates, where our DFT code's match a calculation with all the electrons."}, "notes": ["A Bader charge is not an oxidation state: in a salt it's usually smaller, and in an alloy it also counts how the atoms share the space.", "Our own script averages the atoms' charges, and gives any maximum of the density on a bond between two like atoms of a non-metal or metalloid to those atoms.", "The values leave out spin–orbit coupling.", "The remaining notes are on the crystal's structure and ground state.", "In our tests on compounds of Rh, Ir, Pd, Pt or Au with oxygen or a halogen, the gap in r²SCAN+rVV10 was typically 30 to 50% narrower than HSE06's, which may itself be too wide."], "structure": {"cell": {"a": 10.042, "c": 24.769}, "sites": [["Cs", "6c", 0, 0, 0.2496], ["Cs", "18h", 0.1609, 0.8391, 0.58], ["Au", "9d", 0.5, 0, 0.5], ["H", "3b", 0, 0, 0.5], ["Br", "3a", 0, 0, 0], ["Br", "9e", 0.5, 0, 0]], "relaxed_in": "r²SCAN+rVV10", "starting_structure": "a calculated one from the Alexandria database"}, "values": {"mean_charges_e": {"Cs": 0.81, "Au": -0.78, "H": -0.78, "Br": -0.83}, "mean_basin_volumes_Å3": {"Cs": 41.2, "Au": 50.0, "H": 28.0, "Br": 48.2}}, "ground_state": {"method": "r²SCAN+rVV10", "program": "our DFT code", "energy_above_hull_meV_per_atom": 76, "magnetic_order": "none"}, "notes_on_the_results": {"notes": ["The basins leave out 3% of the cell, where the density is under 0.001 electrons per bohr³."]}, "run_times": {"this_property": ["Our DFT code, r²SCAN+rVV10 single point with Bader charges (16 atoms, 4×4×4 k-mesh): 83 s on 4 vCPUs (Intel Xeon)."]}}